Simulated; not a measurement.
{"formula": "PbO2", "space_group": "Pnma", "property": "electronic permittivity and Born charges", "method": {"name": "HSE06 perturbation theory, with the ions held, on the structure from r²SCAN", "program": "dft", "known_error": "In our tests of HSE06 on 19 crystals without moments, the electronic permittivity was typically 2% from the measured one, and at worst 35% too low."}, "notes": ["HSE06, or a U, can also open a gap in a crystal that is really a metal, and an insulator's response then doesn't apply to it.", "The structure's stability wasn't tested in HSE06.", "The remaining notes are on the crystal's structure and ground state.", "The ground state's two gaps alone don't show whether spin–orbit coupling has inverted the bands."], "caution": "Some of these results are doubtful; see the notes after them.", "structure": {"cell": {"a": 8.089, "b": 3.512, "c": 5.632}, "sites": [["Pb", "4c", 0.1642, 0.25, 0.1501], ["O", "4c", 0.3641, 0.25, 0.8819], ["O", "4c", 0.39, 0.25, 0.3957]], "relaxed_in": "r²SCAN", "starting_structure": "a calculated one from the Materials Project"}, "values": {"electronic_permittivity": null, "refractive_index": null, "principal_refractive_indices": null, "birefringence": null, "reflectance_below_the_gap": null, "electronic_polarisability_Å3_per_formula_unit": null, "electronic_permittivity_tensor": null, "born_charges_e": null}, "ground_state": {"method": "r²SCAN", "program": "dft", "energy_above_hull_meV_per_atom": 65, "magnetic_order": "none"}, "notes_on_the_results": {"notes": ["The numbers that follow are only as calculated, and are too unsure to count as results. The response to a field didn't converge with the k-points of our usual mesh, and no finer one was run.", "Electronic permittivity ε∞, with the ions held: 6.07 along a, 6.60 along b and 6.52 along c, with a mean of 6.39. Well below the gap and above the vibrations, the mean gives a refractive index of 2.529, and the birefringence is 0.106.", "Born charges in e, as means over directions: Pb +4.74 (principal values +3.95, +4.99 and +5.29), O1 −2.30 (principal values −2.84, −2.78 and −1.29), O2 −2.44 (principal values −2.87, −2.24 and −2.21).", "The crystal has no gap in r²SCAN, and a separate run found one of 0.47 eV in HSE06. Band gap in HSE06, with spin–orbit coupling: 0.49 eV, against 0.47 eV without it. With it the least direct gap is 0.69 eV.", "Where the gap without exact exchange is narrow or closed, as it is here, HSE06's electronic permittivity can be far off.", "The remaining notes are on the crystal's structure and ground state.", "The crystal lies 65 meV per atom above another structure of this formula, a measured one (COD 9014175) in space group P4_2/mnm.", "The ground state's bands, in r²SCAN, touch or overlap only slightly, and that functional can close a real gap."]}, "run_times": {"this_property": ["HSE06 single point (12 atoms, 48 k-points): 12 s on 16 vCPUs (AMD EPYC).", "HSE06 DFPT permittivity and Born charges with their ground state (12 atoms, 48 k-points): 12 min on 16 vCPUs (AMD EPYC).", "Together these used 3.1 vCPU-hours."]}}